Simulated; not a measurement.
{"formula": "PbSnTe2", "space_group": "R3m", "property": "point defect", "of": {"defect": "interstitial Pb"}, "method": {"name": "HSE06 supercell at one k-point, with the atoms held where r²SCAN+rVV10 left them after a search in PBEsol, and corrected for its size", "program": "VASP 6.6.1, with our DFT code for the band gap and the permittivities, and pydefect 0.10.1 for the correction", "known_error": "This sort of defect wasn't checked systematically, but donors' levels deeper than 0.1 eV were 0.3 eV from measured ones on average, and anion vacancies' 0.5 eV."}, "notes": ["Charges from +4 to 0 were calculated, in a supercell of 48 atoms whose images lie 12.2 Å apart. There, at one mean-value k-point, away from Γ, VASP relaxed ten defect structures with PBEsol, and then, with r²SCAN+rVV10, the best at each charge that the defect held. A relaxation stops, often at its first step in the second functional, once it is predicted to gain under 4 meV more in the first or 8 meV in the second, and that gain is counted. One that runs out of steps may have up to 50 meV left. The size correction (after Kumagai and Oba) uses a static permittivity of 37 to 45 by axis.", "Only its likeliest places were calculated, so a lower one may have been missed. Only the nearest neighbours are listed, so longer bonds may be left out.", "The remaining notes are on the crystal's structure and ground state.", "Without spin–orbit coupling, the gap in r²SCAN+rVV10 of a compound of Pb, Bi or Po can be far wider than the real one, as it is in PbTe and Bi₂Te₃.", "With spin–orbit coupling a gap in r²SCAN+rVV10 is usually too narrow, so it needn't be nearer the real one than the gap without."], "caution": "Some of these results are doubtful; see the notes after them.", "values": {"host_band_gap_eV": 0.53, "stable_charges": [0], "further_charges_may_be_stable": true, "transition_levels": []}, "structure": {"cell": {"a": 4.42, "c": 24.235}, "sites": [["Pb", "3a", 0, 0, 0], ["Sn", "3a", 0, 0, 0.172], ["Te", "3a", 0, 0, 0.5937], ["Te", "3a", 0, 0, 0.7713]], "relaxed_in": "r²SCAN+rVV10", "starting_structure": "a calculated one from the Alexandria database"}, "ground_state": {"method": "r²SCAN+rVV10", "program": "our DFT code", "energy_above_hull_meV_per_atom": 58, "magnetic_order": "none"}, "notes_on_the_results": {"notes": ["VASP then ran HSE06 on two of the defect's structures and on the perfect cell, with the atoms held. Those are the states that were stable in r²SCAN or might become so, and the hybrid hasn't tested any other charge. The valence-band top is the perfect cell's highest level, moved by r²SCAN's step from its k-point to the true top, and the gap of 0.5 eV is HSE06's by our DFT code. Spin–orbit coupling is left out, and may narrow that gap by up to about 1 eV.", "The defect is neutral at every Fermi level, with no level found in the gap. No positive state was found to be stable in the gap (though the crossing (+2/0) lies only 0.02 eV inside the valence band). No negative state was found to be stable in the gap.", "Counting from the valence-band top, the study from r²SCAN+rVV10's energies, in the same gap, has no level in the gap.", "At a charge of 0, it has 3 Pb at 2.95 to 3.36 Å and 4 Te at 3.02 to 3.44 Å, and one Pb atom has moved 1.6 Å away from it.", "No run was made at a negative charge, since the search stops where PBEsol shows no level of the defect's own for more electrons, so such a state isn't ruled out.", "The remaining notes are on the crystal's structure and ground state.", "Another structure of this formula, one from the Materials Project in space group R-3m, lies 53 meV per atom below the crystal."]}, "run_times": {"this_property": ["Our DFT code, r²SCAN single point, 2 runs (4 atoms): 5 s (75 k-points) and 8 s (338 k-points) on 4 vCPUs (AMD EPYC).", "Our DFT code, r²SCAN single point with band energies, 5 runs (4 atoms, 196 k-points): from 5 s (bands at 4 k-points) to 13 s (bands at 99 k-points) on 4 vCPUs (AMD EPYC), summing to 41 s.", "Our DFT code, HSE06 single point with band energies (4 atoms, 108 k-points, bands at 9 k-points): 86 s on 16 vCPUs (AMD EPYC).", "Our DFT code, r²SCAN DFPT Γ-point phonons, permittivity and Born charges with their ground state (4 atoms, 196 k-points, 784-point k-mesh for the density and further k-points of its own for the field's response): 44 s on 16 vCPUs (AMD EPYC).", "pydefect, finite-size charge corrections, 10 runs: 2 to 5 s each on 4 vCPUs (AMD EPYC), summing to 33 s.", "Its runs, timed or not, include those on the perfect crystal, and the semilocal search for the defect's structures."]}}